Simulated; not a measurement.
{"formula": "Ca5In2P6", "space_group": "Pbam", "property": "band gap under pressure", "method": {"name": "r²SCAN, from cells of slightly less and more volume with the shape and atoms relaxed, at 0 K", "program": "dft", "known_error": "In our tests of r²SCAN on nine mostly stiff crystals without moments, the gap's dE/d ln V was on average 1.0 eV from the measured one and its dE/dP 7 meV per GPa, though a soft crystal's error per GPa can be many times that."}, "caution": "Some of these results are doubtful; see the notes after them.", "values": {"gap_slope_with_pressure_meV_per_GPa": 1.0, "gap_slope_with_log_volume_eV": -0.06, "least_direct_gap_slope_with_log_volume_eV": 0.06, "hydrostatic_bulk_modulus_GPa": 58.0}, "structure": {"cell": {"a": 11.22, "b": 13.04, "c": 4.158}, "sites": [["Ca", "2a", 0, 0, 0], ["Ca", "4g", 0.0883, 0.2528, 0], ["Ca", "4g", 0.1809, 0.5101, 0], ["In", "4h", 0.1667, 0.7154, 0.5], ["P", "4g", 0.1602, 0.826, 0], ["P", "4h", 0.0248, 0.4159, 0.5], ["P", "4h", 0.1518, 0.0991, 0.5]], "relaxed_in": "r²SCAN", "starting_structure": "a calculated one from the Alexandria database"}, "ground_state": {"method": "r²SCAN", "program": "dft", "energy_above_hull_meV_per_atom": 6, "band_gap_eV": 0.79, "magnetic_order": "none"}, "notes_on_the_results": {"notes": ["With 2% less and more volume (steps of 0.02 in ln V), and the shape and atoms relaxed, the pressure changes by +1.21 and −1.11 GPa, which is a bulk modulus of 58.0 GPa. Each 1% of volume changes a by 0.35%, b by 0.36% and c by 0.29%.", "The r²SCAN gap changes by −2 meV when squeezed and by −4 meV when stretched, so dE/d ln V is −0.06 eV and dE/dP is 1.0 meV per GPa. The two sides differ, so that slope is rough.", "The least direct gap changes by −4 meV when squeezed and by −1 meV when stretched, so its dE/d ln V is 0.06 eV and its dE/dP is −1.0 meV per GPa. The two sides differ, so that slope is rough.", "A slope of under 1 eV in the volume is within the method's error, so even its sign is unsure.", "The remaining notes are on the crystal's structure and ground state.", "At its size, the gap in r²SCAN is typically 20 to 40% too narrow, by our tests, and can be under half the real one."]}, "run_times": {"this_property": ["r²SCAN relaxation in a fixed cell, 6 runs (26 atoms, 72 k-points): from 16 s (1 step) to 58 s (5 steps) on 16 vCPUs (AMD EPYC), summing to 3.9 min.", "r²SCAN single point with band energies, 3 runs (26 atoms, 40 k-points): from 15 s (bands at 26 k-points) to 16 s (bands at 17 k-points) on 16 vCPUs (AMD EPYC), summing to 47 s.", "Together these used 74 vCPU-minutes."]}}